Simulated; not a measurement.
{"formula": "K3CeNp3S8", "space_group": "R-3m", "property": "relaxed structure and formation energy", "method": {"name": "r²SCAN+rVV10", "program": "dft", "known_error": "On compounds of Pa to Cm in our tests, with or without rVV10, it missed over 50 measured formation enthalpies by 0.07 to 0.08 eV per atom and 147 volumes by 2.2% on average."}, "notes": ["A learned potential took the relaxation's first steps, and DFT finished it. No distortion of lower symmetry was looked for, except any that an order of spins or orbitals brings, so the crystal may be unstable against one.", "The values leave out spin–orbit coupling.", "The hull is built from a list of measured and predicted phases of these elements, in the same method. Most of those were relaxed by a learned potential and then loosely by DFT, which in a few left the potential's cell as it was.", "In our tests the cohesive energies of Th to Cm missed by up to 1 eV per atom.", "The states at the Fermi level are averaged over about 0.1 eV.", "A label such as S1 counts that element's sites, in the structure's order.", "The formation energy is relative to bcc K, fcc Ce, α-Np and orthorhombic S₈.", "Our list of phases has no other structure of this formula, so none was compared.", "r²SCAN leaves the 4f electron of trivalent Ce at the Fermi level, which can make an insulator a metal. A partly filled 4f shell has several states in r²SCAN, and a calculation can end in one that is up to 0.1 eV per atom above the lowest.", "A partly filled 5f shell has several states in r²SCAN, and a calculation can end in one that is up to 0.1 eV per atom above the lowest, with another gap and another ranking of the magnetic orders.", "The moments on neptunium are the spins alone, without the orbital moment, which opposes the spin and is usually as large or larger. The real moments on neptunium, and their order, may be quite different, or they may vanish.", "Neptunium has no stable isotope, so this crystal is radioactive.", "r²SCAN+rVV10 can give a metal moments that are too large, or that the real one lacks, and can choose the wrong order.", "The moment on Ce is the spin alone, without the orbital moment, which opposes the spin and is usually larger."], "caution": "Some of these results are doubtful; see the notes after them.", "structure": {"cell": {"a": 8.216, "c": 21.888}, "sites": [["K", "9d", 0.5, 0, 0.5], ["Ce", "3a", 0, 0, 0], ["Np", "9e", 0.5, 0, 0], ["S", "6c", 0, 0, 0.2651], ["S", "18h", 0.1658, 0.8342, 0.5993]], "relaxed_in": "r²SCAN+rVV10", "before_relaxation": {"source": "a calculated one from the Alexandria database", "space_group": "R-3m", "cell": {"a": 8.159, "c": 22.291}, "sites": [["K", "9d", 0.5, 0, 0.5], ["Ce", "3a", 0, 0, 0], ["Np", "9e", 0.5, 0, 0], ["S", "6c", 0, 0, 0.2677], ["S", "18h", 0.1643, 0.8357, 0.6012]]}}, "values": {"formation_energy_eV_per_atom": -1.971, "energy_above_hull_meV_per_atom": 25, "cohesive_energy_eV_per_atom": 5.07, "band_gap_eV": 0.0, "states_at_fermi_level_per_eV_per_atom": 0.56, "unenhanced_sommerfeld_coefficient_mJ_per_K2_per_mol_of_atoms": 1.32, "density_g_per_cm3": 4.77, "volume_Å3_per_atom": 28.44, "magnetic_order": "antiferromagnetic", "kind_of_order_is_decided_in_this_method": false, "net_moment_μB_per_formula_unit": 0.0, "formation_energy_with_spin_orbit_eV_per_atom": null, "band_gap_with_spin_orbit_eV": null, "states_at_fermi_level_with_spin_orbit_per_eV_per_atom": null, "dimensions_of_bonding": 3, "is_polar": false, "nearest_neighbours_Å": {"Np–S": 2.79, "Ce–S": 2.8, "K–S": 3.2}, "neighbours": {"K": "6 S (2 at 3.20 and 4 at 3.22 Å) [KS₆ octahedron, angles 79 to 101°]", "Ce": "6 S at 2.80 Å [CeS₆ octahedron, angles 85 to 95°]", "Np": "6 S (4 at 2.79 and 2 at 2.80 Å) [NpS₆ octahedron, angles 85 to 95°]", "S1": "3 Np at 2.80 Å and 3 K at 3.20 Å", "S2": "2 Np at 2.79 Å, 1 Ce at 2.80 Å and 2 K at 3.22 Å"}, "lowest_mixture_of_other_formulas": [{"formula": "Np3S5", "space_group": "Pnma", "share_of_atoms": 0.267, "formation_energy_eV_per_atom": -2.07, "structure_is_from": "the Materials Project"}, {"formula": "KCeS2", "space_group": "R-3m", "share_of_atoms": 0.267, "formation_energy_eV_per_atom": -2.144, "structure_is_from": "the Materials Project"}, {"formula": "KNpS2", "space_group": "R-3m", "share_of_atoms": 0.267, "formation_energy_eV_per_atom": -1.941, "structure_is_from": "Alexandria"}, {"formula": "K2NpS3", "space_group": "C2/m", "share_of_atoms": 0.2, "formation_energy_eV_per_atom": -1.769, "structure_is_from": "Alexandria"}], "energy_above_that_mixture_meV_per_atom": 25}, "notes_on_the_results": {"notes": ["Through its 6 S, Ce shares edges with 6 Np. Through its 6 S, Np shares edges with 2 Ce and 4 Np. That count leaves out K.", "The magnetic order is undecided, since the lowest states are too close to rank with confidence.", "Its Fermi level lies about 0.2 eV below a gap of about 0.5 eV, with 2 holes between them for every 30 atoms. r²SCAN puts the filled 5f levels of neptunium too high and the empty ones too low, which can close a gap."]}, "run_times": {"relaxation_and_ground_state": ["The learned potential PET-OMat, first guess at the structure, which DFT may not use (15 atoms): 9 s on 4 vCPUs (AMD EPYC).", "r²SCAN+rVV10 single point (15 atoms, 25 k-points, spin-polarised): 4.5 min on 4 vCPUs (Intel Xeon).", "r²SCAN+rVV10 single point, 17 runs (spin-polarised): from 47 s (15 atoms, 5×5×5 k-mesh, light settings) to 24 min (30 atoms, 64 k-points, light settings) on 16 vCPUs, summing to 84 min.", "r²SCAN+rVV10 single point (60 atoms, 100 k-points, spin-polarised): 1.7 h on 32 vCPUs (AMD EPYC).", "r²SCAN+rVV10 relaxation, 5 runs (spin-polarised): from 3.8 min (15 atoms, 6×6×6 k-mesh, 2 steps) to 5.2 min (15 atoms, 400 k-points, 2 steps) on 16 vCPUs (Intel Xeon), summing to 23 min.", "r²SCAN+rVV10 relaxation, 2 runs (60 atoms, spin-polarised): 40 min (25 k-points, 4 steps) and 99 min (100 k-points, 2 steps) on 32 vCPUs.", "r²SCAN+rVV10 relaxation, with its SCF unconverged, 2 runs (60 atoms, spin-polarised): 13 min (25 k-points) and 44 min (100 k-points) on 16 vCPUs (Intel Xeon).", "r²SCAN+rVV10 single point, with its SCF unconverged (60 atoms, 100 k-points, spin-polarised): 35 min on 16 vCPUs (AMD EPYC).", "r²SCAN+rVV10 single point with band energies (30 atoms, 200 k-points, bands at 35 k-points, spin-polarised): 8.4 min on 16 vCPUs (Intel Xeon).", "r²SCAN+rVV10 single point with density of states (30 atoms, 36 k-points, 288-point k-mesh for the density of states, spin-polarised): 7.5 min on 16 vCPUs (Intel Xeon).", "r²SCAN+rVV10+SOC single point with density of states (30 atoms, 36 k-points, 288-point k-mesh for the density of states): 97 min on 16 vCPUs (Intel Xeon).", "Together these used 213 vCPU-hours."]}}